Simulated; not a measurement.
{"title": "Al dissolved in CsCl-type RuSi", "series": ["Al in silicides, between the sites", "Al in silicides, on a metal's site", "Al in silicides, on a non-metal's site", "Guests in CsCl-type RuSi, between the sites", "Guests in CsCl-type RuSi, on the Ru site", "Guests in CsCl-type RuSi, on the Si site"], "method": "Plane-wave PAW DFT in our DFT code, in a neutral periodic cell of the ideal crystal, of fixed size, at 0 K, with no zero-point energy or spin–orbit coupling. The learned potential PET-OMat-S 1.0 proposed starting structures, and gives none of the values. r²SCAN relaxed them with quicker settings: a 2×2×2 k-mesh, a smearing of 0.2 eV, coarser grids, larger cores for a host's late metals, and plane waves that fade out around 390 eV. r²SCAN's energies are single points at those structures, on a 6×6×6 mesh (interpolated from a coarser one) with that cutoff at 450 eV and a search for lower electronic and magnetic states, and are extrapolated from a smearing of 0.1 eV to none. PBEsol, RPBE and optB86b-vdW gave single points on the coarse mesh, with spin only where r²SCAN has moments and with those structures stretched to each one's own lattice, and take r²SCAN's correction for the mesh.", "definitions": "A solution energy is that of putting one guest atom in the crystal, and is positive where that costs energy. The guest comes from face-centred cubic Al. A removed host atom goes to a reservoir at either of two limits. Each is where the host meets that pure element (hexagonal close-packed Ru; diamond-cubic Si) or, if that comes first, where the other element's vacancies cost nothing. Each method has its own limits, which are named as in r²SCAN. These are outer bounds, which ignore antisites, the host's other compounds and any that the guest would form. A relaxation volume is by how much the defect would swell a free crystal, from the cell's pressure. The strain energy is roughly what that swelling would take off the solution energy, and hasn't been taken off. A route's highest saddle includes the making of any vacancy, and so is its activation energy in equilibrium, along its easiest direction. Routes and sites that aren't listed aren't compared, and may be lower.", "known_errors": "These solution energies haven't been checked against measurements. Interstitials' barriers in compounds haven't been checked against measurements. In compounds, activation energies were on average 51% off the measured ones, and 9 of 10 were too high. That misses our mark for the values. In tests, a final mesh 1.6 times as dense moved 9 solution energies by 0.03 eV on average (0.9% of their size, and 0.06 eV at most). Cells of twice the size moved 15 solution energies by 0.05 eV on average (1.4% of their size, and 0.19 eV at most). VASP in our DFT code's place moved 9 solution energies by 0.01 eV on average (0.3% of their size, and 0.03 eV at most).", "doubts": ["Some of these results are doubtful; see the notes after them."], "host": {"name": "CsCl-type RuSi", "structure": "CsCl type", "space_group": "Pm-3m (221)", "r²SCAN lattice constants, Å": [2.914, 2.914, 2.914], "r²SCAN bulk modulus, GPa": 279, "supercell": "108 sites, at least 12.36 Å from their images", "formation energy, eV per atom": {"r²SCAN": -0.65, "PBEsol": -0.71, "RPBE": -0.6, "optB86b-vdW": -0.59}, "r²SCAN mean Bader charges, e": {"Ru": -0.78, "Si": 0.78}, "r²SCAN chemical potentials, in eV from the pure elements'": {"Si-rich": {"Ru": -1.3, "Si": 0.0}}}, "sites": {"on the Ru site": {"solution energy, eV": {"against pure Ru": {"r²SCAN": 3.13, "PBEsol": 2.96, "RPBE": 2.85, "optB86b-vdW": 2.92}, "Ru-rich (where Si vacancies cost nothing)": {"r²SCAN": 2.1, "PBEsol": 2.45, "RPBE": 2.12, "optB86b-vdW": 2.34}, "Si-rich": {"r²SCAN": 1.83, "PBEsol": 1.53, "RPBE": 1.65, "optB86b-vdW": 1.74}}, "agreement": "r²SCAN, PBEsol, RPBE and optB86b-vdW put its value against pure Ru from 2.85 to 3.13 eV, a spread of 9% of r²SCAN's value.", "in r²SCAN": {"guest's nearest atoms' distances, Å": {"Si": [2.59, 2.59, 2.59, 2.59, 2.59, 2.59, 2.59, 2.59], "Ru": [2.86, 2.86, 2.87, 2.87, 2.87, 2.87]}, "guest's Bader charge, e": 2.17, "guest's Bader volume, Å³": 4.6, "guest's moment, μB": 0.0, "relaxation volume, Å³": 3.6, "those distances in the perfect crystal, Å": {"Si": [2.52, 2.52, 2.52, 2.52, 2.52, 2.52, 2.52, 2.52], "Ru": [2.91, 2.91, 2.91, 2.91, 2.91, 2.91]}, "guest's distance from the site, Å": 0.0, "largest move of a host atom, Å": 0.07, "strain energy of the fixed cell, eV": 0.01, "atoms around the guest (x y z from it, Å)": "Si -1.50 -1.49 1.49; Si -1.49 -1.49 -1.49; Si -1.49 1.50 1.49; Si 1.50 -1.49 1.49; Si 1.50 -1.49 -1.49; Si 1.49 1.50 1.49; Si -1.49 1.50 -1.49; Si 1.49 1.50 -1.49; Ru 0.00 -2.86 0.00; Ru -2.86 0.00 0.00; Ru 0.00 0.00 2.87; Ru 2.87 0.00 0.00; Ru 0.00 0.00 -2.87; Ru 0.00 2.87 0.00"}}, "on the Si site": {"solution energy, eV": {"against pure Si": {"r²SCAN": -0.89, "PBEsol": -0.47, "RPBE": -0.63, "optB86b-vdW": -0.66}, "Ru-rich (where Si vacancies cost nothing)": {"PBEsol": -1.39, "RPBE": -1.1, "optB86b-vdW": -1.26}, "Si-rich": {"r²SCAN": -0.89, "PBEsol": -0.47, "RPBE": -0.63, "optB86b-vdW": -0.66}}, "in r²SCAN": {"guest's nearest atoms' distances, Å": {"Ru": [2.56, 2.56, 2.56, 2.56, 2.56, 2.56, 2.56, 2.56], "Si": [2.89, 2.89, 2.89, 2.89, 2.89, 2.89]}, "guest's Bader charge, e": 2.24, "guest's Bader volume, Å³": 4.2, "guest's moment, μB": 0.0, "relaxation volume, Å³": 0.5, "those distances in the perfect crystal, Å": {"Ru": [2.52, 2.52, 2.52, 2.52, 2.52, 2.52, 2.52, 2.52], "Si": [2.91, 2.91, 2.91, 2.91, 2.91, 2.91]}, "guest's distance from the site, Å": 0.0, "largest move of a host atom, Å": 0.04, "strain energy of the fixed cell, eV": 0.0, "atoms around the guest (x y z from it, Å)": "Ru 1.48 -1.48 1.48; Ru 1.48 1.48 1.48; Ru -1.48 1.48 1.48; Ru 1.48 1.48 -1.48; Ru -1.48 -1.48 1.48; Ru 1.48 -1.48 -1.48; Ru -1.48 1.48 -1.48; Ru -1.48 -1.48 -1.48; Si 2.89 0.00 0.00; Si 0.00 2.89 0.00; Si -2.89 0.00 0.00; Si 0.00 -2.89 0.00; Si 0.00 0.00 2.89; Si 0.00 0.00 -2.89"}}, "added, as an interstitial": {"solution energy, eV": {"r²SCAN": 5.76, "PBEsol": 5.85, "RPBE": 5.26, "optB86b-vdW": 5.37}, "agreement": "r²SCAN, PBEsol, RPBE and optB86b-vdW put it from 5.26 to 5.85 eV, a spread of 10% of r²SCAN's value.", "in r²SCAN": {"form": "The guest is on a site of Si, 0.12 Å from its centre. An atom of Si (2.7 Å from the guest) lies off the sites, 2.13 Å from an atom of Si.", "guest's nearest atoms' distances, Å": {"Ru": [2.59, 2.59, 2.6, 2.6, 2.64, 2.64, 2.67, 2.67], "Si": [2.7, 2.7, 2.95, 2.97, 2.98, 2.98, 3.01]}, "guest's moment, μB": 0.0, "relaxation volume, Å³": 25.3, "atoms around the guest (x y z from it, Å)": "Ru 1.53 -1.57 1.38; Ru -1.53 -1.57 1.38; Ru -1.50 1.40 -1.59; Ru 1.50 1.40 -1.59; Ru -1.47 -1.55 -1.55; Ru 1.48 -1.55 -1.55; Ru 1.90 1.40 1.25; Ru -1.90 1.40 1.25; Si 0.00 1.38 2.32; Si 0.00 2.70 0.01; Si 0.00 -0.05 -2.94; Si 0.00 -2.97 -0.09; Si -2.97 -0.14 -0.15; Si 2.97 -0.14 -0.15; Si 0.00 -0.66 2.94", "strain energy of the fixed cell, eV": 0.42}}}, "compared": {"Ru-rich (where Si vacancies cost nothing)": {"lowest of these sites": {"r²SCAN": "Si site", "PBEsol": "Si site", "RPBE": "Si site", "optB86b-vdW": "Si site"}, "each route's highest saddle over the guest on its lowest site, eV": {"as an interstitial": {"r²SCAN": 9.01, "PBEsol": 9.15, "RPBE": 8.22, "optB86b-vdW": 8.47}, "by Ru vacancies": {"r²SCAN": 7.88, "PBEsol": 8.99, "RPBE": 7.59, "optB86b-vdW": 8.3}, "by Si vacancies": {"r²SCAN": 2.81, "PBEsol": 2.64, "RPBE": 2.41, "optB86b-vdW": 2.4}}, "lowest of these routes": {"r²SCAN": "by Si vacancies", "PBEsol": "by Si vacancies", "RPBE": "by Si vacancies", "optB86b-vdW": "by Si vacancies"}}, "Si-rich": {"lowest of these sites": {"r²SCAN": "Si site", "PBEsol": "Si site", "RPBE": "Si site", "optB86b-vdW": "Si site"}, "each route's highest saddle over the guest on its lowest site, eV": {"as an interstitial": {"r²SCAN": 8.74, "PBEsol": 8.23, "RPBE": 7.75, "optB86b-vdW": 7.87}, "by Ru vacancies": {"r²SCAN": 7.07, "PBEsol": 6.23, "RPBE": 6.18, "optB86b-vdW": 6.49}, "by Si vacancies": {"r²SCAN": 3.08, "PBEsol": 3.56, "RPBE": 2.88, "optB86b-vdW": 3.0}}, "lowest of these routes": {"r²SCAN": "by Si vacancies", "PBEsol": "by Si vacancies", "RPBE": "by Si vacancies", "optB86b-vdW": "by Si vacancies"}}}, "notes_on_the_results": {"doubts": ["In r²SCAN the guest and a vacancy on the Ru sites still attract by 0.22 eV when 5.05 Å apart. If that comes from the cell's size, that site's solution, binding and activation energies are off by up to as much.", "The route by Ru vacancies has doubts, which its own record lists."]}, "run_times": ["r²SCAN relaxation of the perfect supercell, in our DFT code (108 atoms): 90 s on 16 vCPUs (Intel Xeon).", "r²SCAN single points at the full cutoff, on the fine mesh with a search for lower electronic states, and on the coarse mesh, in our DFT code, 8 runs (108 to 109 atoms): 40 to 52 s each on one H100.", "single points in PBEsol, RPBE, optB86b-vdW, in our DFT code, 4 runs (108 to 109 atoms): 11 to 27 s each on one H100.", "relaxations of a reference crystal or molecule in each functional, in our DFT code, 8 runs (1 to 8 atoms): 5 to 13 s each on 8 vCPUs (AMD EPYC).", "a search for single sites' forms with the learned potential PET-OMat-S 1.0, which only proposes structures, 2 runs (108 atoms): 39 to 60 s each on 4 vCPUs (AMD EPYC, Intel Xeon).", "r²SCAN relaxations of one site, in our DFT code, 2 runs (108 atoms): 46 to 54 s each on 8 vCPUs (AMD EPYC 9755).", "a search for forms and paths with the learned potential PET-OMat-S 1.0, which only proposes structures (109 atoms): 3,097 s on 8 vCPUs (AMD EPYC).", "a stretch of the search for the lowest path, which is many r²SCAN relaxations and elastic bands, in our DFT code (109 atoms): 1,090 s on one H100."]}